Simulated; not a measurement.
{"formula": "CuCr2Se4", "space_group": "Fd-3m", "property": "surface energy and work function", "of": {"face": "(1 1 1)", "termination": "half a plane of Cr, with Cu at 0.75 Å beneath it as cut"}, "method": {"name": "r²SCAN on a slab", "program": "dft", "known_error": "In our r²SCAN tests on four faces of Fe and Ni, work functions were 0.25 to 1.0 eV too low, and Fe's mean surface energy matched measurement; other magnets' are untested."}, "notes": ["The slab was started in the crystal's magnetic order, and no other was tried at the face.", "The surface stress is rough: in our test on one face of a metal, it went from 0.8 to 1.9 N/m with the mesh and the thickness.", "The moments are sizes, for each element's outermost atoms, however deep those lie. Each is within a sphere whose radius is about 0.4 of its atom's shortest bond, so a change in that bond at the face changes the value by that alone.", "The cut leaves half of one plane on each side, and a face that ends in a whole plane can have very different values.", "The cut breaks 6.4 Cr–Se (2.52 Å) and 4.3 Cu–Se (2.37 Å) bonds per nm², for the two new faces together.", "The slab is bare and stoichiometric. A learned potential (PET-OMat) chose its cut and starting positions, from which r²SCAN relaxed it. A reconstruction may have been missed, and no other thickness was tried.", "The remaining notes are on the crystal's structure and ground state.", "Without a U, r²SCAN can turn an insulating sulfide or selenide with moments into a metal, as r²SCAN did GaV₄S₈ in our tests, though most such metals had no gap in HSE06 either.", "r²SCAN can give a metal moments that are too large, or that the real one lacks, and can choose the wrong order."], "values": {"surface_energy_J_per_m2": 0.8, "work_function_eV": 4.83, "tensile_surface_stress_averaged_over_directions_N_per_m": -0.2, "outer_atoms_move_out_from_slab_middle_A": {"Cr": -0.29}, "moment_within_spheres_of_topmost_atoms_μB": {"Cr": 3.25}, "their_moment_within_spheres_in_the_crystal_μB": {"Cr": 2.86}}, "structure": {"origin_choice": 2, "cell": {"a": 10.375}, "sites": [["Cu", "8a", 0.125, 0.125, 0.125], ["Cr", "16d", 0.5, 0.5, 0.5], ["Se", "32e", 0.2571, 0.2571, 0.2571]], "relaxed_in": "r²SCAN", "starting_structure": "a measured one from the Crystallography Open Database", "slab": {"atoms": 56, "thickness_A": 12.0, "surface_cell": {"a": 7.34, "b": 12.71, "gamma": 90.0}}}, "ground_state": {"method": "r²SCAN", "program": "dft", "energy_above_hull_meV_per_atom": 0, "magnetic_order": "ferromagnetic"}, "notes_on_the_results": {"notes": ["Another cut of this face gives 0.82 J/m², as the mean of its two sides."]}, "run_times": {"this_property": ["The learned potential PET-OMat, first guess at the structure, which DFT may not use (14 atoms): 11 s on 4 vCPUs (AMD EPYC).", "The learned potential PET-OMat, screening and relaxations of candidate slabs, 3 runs (at most 96 atoms): from 1.9 min (1 face) to 3.7 min (7 faces) on 16 vCPUs (AMD EPYC), summing to 7.5 min.", "r²SCAN relaxation in a fixed cell (28 atoms, 25 k-points, spin-polarised, cell with vacuum, 4 steps): 1.8 min on 4 vCPUs (AMD EPYC 9R45).", "r²SCAN relaxation in a fixed cell, 4 runs (spin-polarised, cell with vacuum): from 72 s (28 atoms, 25 k-points, 5 steps) to 15 min (84 atoms, 12 k-points, 5 steps) on 16 vCPUs, summing to 20 min.", "r²SCAN single point, 2 runs (spin-polarised, cell with vacuum): 6 s (28 atoms, 64 k-points) and 8 s (56 atoms, 40 k-points) on one H100 GPU.", "r²SCAN single point, 8 runs (spin-polarised): from 69 s (14 atoms, 832 k-points) to 17 min (84 atoms, 24 k-points, cell with vacuum) on 16 vCPUs, summing to 31 min.", "Together these used 16 vCPU-hours and 15 s of an H100.", "These runs were for 5 cuts of its faces together."]}}